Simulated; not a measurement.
{"formula": "Ga8BiAs7", "space_group": "F-43m", "property": "a calculation that gave no result", "of": {"calculation": "an absorption spectrum with spin–orbit coupling", "settings": {"gap": "HSE06", "wavelength": 589, "thickness": 500}}, "method": {"name": "an absorption spectrum with spin–orbit coupling, for the crystal as relaxed in r²SCAN", "program": "dft"}, "notes": ["The remaining notes are on the crystal's structure and ground state.", "The ground state's two gaps alone don't show whether spin–orbit coupling has inverted the bands.", "Without spin–orbit coupling, the gap in r²SCAN of a compound of Pb, Bi or Po can be far wider than the real one, as it is in PbTe and Bi₂Te₃.", "With spin–orbit coupling a gap in r²SCAN is usually too narrow, unless the bands are inverted, so it needn't be nearer the real one than the gap without."], "structure": {"cell": {"a": 11.507}, "sites": [["Ga", "16e", 0.1312, 0.1312, 0.1312], ["Ga", "16e", 0.6246, 0.6246, 0.6246], ["Bi", "4a", 0, 0, 0], ["As", "4b", 0.5, 0.5, 0.5], ["As", "24g", 0.0001, 0.25, 0.25]], "relaxed_in": "r²SCAN", "starting_structure": "an ordered model of a disordered alloy, made by putting other elements into a structure from the Materials Project or the Crystallography Open Database and relaxing it with the learned potential PET-OMat"}, "ground_state": {"method": "r²SCAN", "program": "dft", "energy_above_hull_meV_per_atom": 37, "magnetic_order": "none"}, "notes_on_the_results": {"notes": ["With spin–orbit coupling r²SCAN's bands have no gap, against 0.22 eV without it, and a metal's spectrum with the coupling hasn't been set up here."]}, "run_times": {"this_calculation": ["r²SCAN single point (16 atoms, 3×3×3 k-mesh): 8 s on 4 vCPUs (AMD EPYC).", "r²SCAN+SOC single point with band energies (16 atoms, 4×4×4 k-mesh, with a search for the band edges over many further k-points): 21 s on 16 vCPUs (AMD EPYC).", "Together these used 6.1 vCPU-minutes."]}}